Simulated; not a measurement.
{"formula": "K2TiSi3O9", "space_group": "P6_3/m", "property": "orbital make-up of the electronic states", "method": {"name": "r²SCAN, with Löwdin's projections of the states", "program": "our DFT code", "known_error": "In our tests on 61 crystals, our DFT code and VASP agreed within 0.05 eV on a centre and 1 point on a share nine times in ten, but another choice of orbitals often changes a share by 10 to 60% of itself, and typically moves a centre by 0.1 eV, or by 0.3 for an early metal's d and 0.7 for a metal's p."}, "notes": ["Our DFT code projects the states on free atoms' orbitals, made orthogonal by Löwdin's method, and our own script averages over energy, so counts and shares are approximate.", "A shell's centre is the mean energy of the middle 80% of its filled states, over all its element's atoms, and its marks are the means around their 10% and 90% points. Its count includes its share of the bonds, so a formally empty shell has one too.", "What a shell has below the lowest energy that is counted, as in the 2s bands of N, O and F, is left out, so its count can be short.", "Energies are from the valence-band top, and states are counted down to −12 eV, or −17 for K 3p. A shell may have gaps between its marks, so its centre is a mean and needn't be a level. Weight in a distant band can pull a mark far out, and the centre too.", "The shares of the highest filled and the lowest empty state are means over any states that are degenerate with them. Those within 0.3 eV can differ, since a flatter band nearby can outweigh that state.", "The rest of the states lies in shells that aren't named, such as most elements' outer s, or in no orbital, as between the atoms. Most metals' empty p shells aren't projected on, so their neighbours' counts and shares take in part of that weight.", "The remaining notes are on the crystal's structure and ground state.", "In a wide-gap oxide of Ti, V, Nb, Ta, Mo or W, the gap in r²SCAN is typically 0 to 15% below the measured edge of absorption, by our tests."], "values": {"filled_shells": {"K 3p": {"electrons_per_atom": 6.0, "centre_eV": -11.45, "lower_mark_eV": -11.6, "upper_mark_eV": -11.4}, "Ti 3d": {"electrons_per_atom": 1.9, "centre_eV": -3.26, "lower_mark_eV": -5.1, "upper_mark_eV": -1.4}, "Si 3p": {"electrons_per_atom": 0.9, "centre_eV": -4.29, "lower_mark_eV": -6.7, "upper_mark_eV": -1.6}, "O 2p": {"electrons_per_atom": 5.1, "centre_eV": -2.49, "lower_mark_eV": -5.8, "upper_mark_eV": -0.5}}, "shares_within_0.3_eV_of_the_valence_band_top_percent": {"O 2p": 97, "Ti 3d": 1, "the rest": 2}, "shares_within_0.3_eV_of_the_conduction_band_bottom_percent": {"Ti 3d": 82, "O 2p": 12, "Si 3p": 2, "the rest": 4}, "shares_of_the_highest_filled_state_percent": {"O 2p": 97, "Ti 3d": 2, "the rest": 2}, "shares_of_the_lowest_empty_state_percent": {"Ti 3d": 84, "O 2p": 8, "Si 3p": 3, "the rest": 6}}, "structure": {"cell": {"a": 6.772, "c": 9.965}, "sites": [["K", "4f", "1/3", "2/3", 0.0552], ["Ti", "2b", 0, 0, 0], ["Si", "6h", 0.3765, 0.126, 0.25], ["O", "6h", 0.4857, 0.4042, 0.25], ["O", "12i", 0.017, 0.7729, 0.6126]], "relaxed_in": "r²SCAN", "starting_structure": "a measured one from the Crystallography Open Database"}, "ground_state": {"method": "r²SCAN", "program": "our DFT code", "energy_above_hull_meV_per_atom": 0, "magnetic_order": "none"}, "notes_on_the_results": {"notes": ["The highest energy at which K 3p holds most of the states is −11.30 eV, and the next band begins 3.50 eV above that."]}, "run_times": {"this_property": ["Our DFT code, r²SCAN single point with density of states (30 atoms, 75 k-points, 600-point k-mesh for the density of states): 28 s on 16 vCPUs (AMD EPYC)."]}}